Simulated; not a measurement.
{"material": "amorphous SiO₂/largely crystalline HfO₂ with an oxide layer of 50% Dy and 50% Ti", "family": "dipole layers between amorphous silica and largely crystalline hafnia", "design": {"dopant": "Dy", "codopant": "Ti", "share": 50}, "added_cations_1e14_per_cm2": {"Dy": 3.63, "Ti": 3.63}, "method": "Learned potentials made this structure. NEP89 quenched the two films, and PET-MAD relaxed them, and then, with every mass set to 25 u, melted the middle of the stack at 5000 K, held it at 3200 K for 4.5 ps, cooled it to 1400 K in 9 ps and then to 100 K, and relaxed it. r²SCAN in our DFT code at 500 eV (PAW, Γ point, dipole correction) then relaxed it for up to 12 steps, towards 0.12 eV/Å. Atoms tagged 0 stayed where the potentials put them, and those tagged 2 moved as one body. The undoped stacks' and crystalline oxides' values were calculated beforehand in our DFT code, with the same PAW files. A threshold shift is the vacuum step of a blank, which is the same stack with a layer of HfO₂, less this stack's. The learned potential is poor for open 4f shells, so it melted Y in place of Dy, and only the DFT relaxation tells the two apart. There Dy is trivalent, with its 4f electrons held in the core, so their levels are left out of the gap.", "check_against_measurements": "This method missed its check: for six elements, differences between mean shifts were 0.32 V off, where 0.25 was allowed and predicting no change gives 0.44. That supports a large change's direction, and not its size. The other quantities are unchecked. Measured with Dy alone, in other stacks: about −0.25 V from a 1 nm cap, of which an unknown share reached the interface (Van Elshocht et al., Journal of Vacuum Science and Technology B 27, 209, 2009). Measured with Ti alone, in other stacks: about +0.25 V for 1 nm of its oxide (Maeng et al., Applied Physics Letters 96, 082905, 2010).", "limits": "There is no silicon channel, gate metal or fixed charge, and the layer was put at the interface by hand. The potentials have no explicit long-range electrostatics. PET-MAD's energies favour large dipoles more than r²SCAN's do, so it probably exaggerates differences between layers. The slab's free faces can set its gap. The melt's height is fixed by an assumed volume for each oxide, which the added thickness mostly repeats.", "note": "This is one small glass. Its step scatters from glass to glass by 0.6 to 1.2 V, depending on the layer, so only the mean of many is a prediction. A state's shares are as our DFT code divides it among the atoms, and another division would give other shares.", "caution": "Some of these results are doubtful; see the notes after them.", "zero_of_the_shifts": "The blank only adds HfO₂ to HfO₂, which should shift nothing, yet its vacuum step lies 0.26 ± 0.05 V from that of the stack with no layer, for an unknown cause. So the zero of these shifts is unsure by about that much, and those from the blank were mostly more negative than the measured ones. This layer's mean shift is negative from the blank and positive from the stack with no layer, so the calculation doesn't show which way it moves a threshold.", "threshold_shift_of_all_cells_V": {"mean": -0.219, "standard_error": 0.068, "cells": 127, "mean_from_the_stack_with_no_layer": 0.053}, "r2SCAN": {"vacuum_step_hafnia_less_silica_eV": -0.33, "slab_gap_eV": 1.963, "highest_filled_state_shares": {"Si": 0.07, "O": 0.93, "Hf": 0.0, "Dy": 0.0, "Ti": 0.0}, "lowest_empty_state_shares": {"Si": 0.0, "O": 0.2, "Hf": 0.04, "Dy": 0.01, "Ti": 0.76}, "threshold_shift_V": -1.198, "largest_force_left_eV_per_angstrom": 0.078, "dopants": {"Dy": {"effective_coordination_number": 5.45, "oxygen_bond_angstrom": 2.283, "share_of_its_oxygens_on_Si": 0.19, "share_of_its_oxygens_on_Hf": 0.86}, "Ti": {"effective_coordination_number": 4.2, "oxygen_bond_angstrom": 1.872, "share_of_its_oxygens_on_Si": 0.19, "share_of_its_oxygens_on_Hf": 0.81}}, "Si_O_Si_bridges": 44, "oxygens_on_one_Si": 9, "O_O_bonds": 0}, "structure_from_the_learned_potentials": {"cell_angstrom": [10.5, 10.5, 29.0], "elements": "Si O O O O O O O O O Si O Si O O Si Si Si O O O O Si O O O O O Si O O Si O O O Si Si O O O O O O O O Si O Si O O Si Si Si O Si Si Si Si O O Si O O Si O O O Si O O Si O O O Hf Hf Hf O O Hf Hf O O O O Hf O O O Hf O O Hf O O O Hf O O Hf Hf Hf O Hf O O O O Hf O Hf O O O Hf Hf O O O O Hf O Hf O Hf O O O O Hf O O O O O O O Hf O O O O Hf Hf Dy Dy O Ti O O O O O O Ti O Dy O O Ti O Ti O O O Dy", "tags": "1011111110001011000010010010010011111100010010001011111110001100110001112112111111112222111212121212212112212222211121222121221212221121112112221111111111111111111111", "positions_angstrom": [[6.84, 4.169, 11.491], [1.604, 3.578, 8.551], [9.095, 1.539, 9.581], [0.942, 2.214, 10.748], [8.75, 4.119, 14.545], [7.921, 9.704, 9.743], [7.082, 0.138, 12.164], [5.909, 4.606, 10.154], [5.216, 10.137, 10.653], [5.848, 6.997, 8.914], [1.526, 3.075, 7.018], [8.261, 9.441, 5.287], [8.5, 0.188, 13.012], [1.726, 1.472, 6.953], [3.555, 0.841, 14.354], [0.632, 7.424, 11.541], [8.939, 3.014, 5.933], [4.393, 4.19, 6.96], [9.164, 0.213, 7.41], [5.529, 4.785, 5.902], [2.835, 9.523, 10.036], [5.599, 0.946, 6.116], [9.341, 0.075, 5.792], [1.104, 8.598, 12.545], [7.541, 5.536, 7.471], [2.897, 3.779, 6.354], [4.133, 1.466, 16.687], [0.413, 10.182, 5.53], [8.28, 0.438, 8.73], [9.56, 7.126, 11.876], [4.138, 5.215, 8.193], [7.196, 8.347, 5.919], [2.85, 3.917, 10.887], [6.952, 8.149, 11.485], [0.35, 10.311, 9.954], [10.248, 1.139, 10.622], [1.372, 9.233, 9.387], [3.938, 4.088, 17.643], [1.435, 9.415, 7.77], [3.192, 10.084, 5.882], [8.231, 4.339, 5.23], [9.74, 0.719, 12.109], [5.116, 2.912, 7.656], [6.744, 0.899, 8.445], [8.346, 6.753, 9.685], [7.1, 5.345, 5.912], [7.702, 2.66, 6.957], [7.386, 6.855, 8.415], [3.888, 6.284, 10.59], [7.171, 6.848, 5.231], [2.209, 2.809, 9.909], [4.964, 5.737, 9.494], [4.724, 1.782, 15.167], [7.953, 3.115, 11.324], [3.987, 0.051, 9.577], [8.067, 6.91, 11.276], [6.794, 9.653, 10.886], [1.708, 10.411, 6.514], [7.702, 8.119, 7.448], [9.097, 1.572, 5.141], [4.846, 4.451, 13.77], [3.649, 5.286, 13.05], [4.488, 10.1, 8.111], [6.295, 1.896, 7.254], [0.864, 7.814, 9.963], [4.052, 3.311, 14.703], [5.653, 8.899, 5.937], [4.717, 10.113, 6.502], [10.487, 3.394, 6.444], [3.332, 1.572, 9.668], [2.954, 5.391, 11.582], [7.364, 5.678, 12.0], [4.71, 5.993, 23.858], [3.553, 6.474, 19.49], [5.114, 7.669, 19.558], [6.149, 9.496, 22.332], [1.46, 8.725, 14.498], [3.633, 9.216, 19.594], [3.264, 6.334, 15.997], [7.541, 1.074, 16.104], [2.004, 7.882, 19.67], [6.288, 5.992, 20.176], [6.824, 4.182, 17.87], [5.636, 7.921, 17.646], [2.269, 5.995, 23.807], [0.899, 2.495, 22.327], [9.961, 9.495, 23.858], [5.034, 0.746, 22.041], [0.231, 7.298, 15.011], [2.535, 4.386, 16.224], [8.812, 10.199, 18.83], [10.283, 7.745, 22.044], [5.259, 2.628, 18.102], [5.035, 7.744, 22.045], [0.906, 4.561, 14.83], [10.285, 4.246, 22.042], [2.507, 0.609, 19.759], [2.269, 2.495, 23.8], [6.584, 0.971, 17.938], [8.815, 4.244, 23.436], [6.152, 2.495, 22.337], [7.554, 0.855, 19.773], [9.961, 5.994, 23.858], [10.321, 6.138, 18.359], [1.108, 9.6, 20.266], [5.034, 4.244, 22.044], [2.31, 0.743, 21.845], [1.274, 2.4, 20.132], [0.9, 5.996, 22.332], [2.269, 9.499, 23.805], [3.562, 4.242, 23.433], [7.52, 2.498, 23.814], [7.562, 4.24, 21.851], [2.922, 9.181, 16.293], [7.585, 4.316, 19.747], [7.317, 4.62, 15.878], [7.562, 0.75, 21.852], [7.863, 9.469, 16.285], [7.561, 7.745, 21.85], [4.71, 9.494, 23.856], [3.563, 0.743, 23.43], [9.17, 2.134, 16.582], [6.149, 5.994, 22.334], [1.317, 4.524, 17.849], [3.564, 7.743, 23.434], [7.519, 9.498, 23.805], [6.471, 9.319, 19.969], [2.312, 4.246, 21.846], [1.608, 0.678, 17.947], [8.814, 7.744, 23.434], [9.963, 2.493, 23.856], [10.283, 0.744, 22.04], [1.013, 6.082, 20.172], [9.448, 4.608, 19.311], [4.71, 2.492, 23.859], [8.74, 2.368, 19.704], [1.669, 2.453, 16.051], [7.625, 8.762, 18.224], [7.52, 5.996, 23.807], [6.214, 2.726, 15.912], [9.445, 5.231, 16.71], [2.312, 7.744, 21.85], [0.899, 9.495, 22.33], [8.815, 0.744, 23.435], [2.722, 4.325, 19.622], [4.801, 9.869, 13.375], [6.263, 2.644, 20.08], [2.294, 0.666, 16.261], [1.496, 6.06, 11.78], [8.596, 9.168, 13.591], [8.534, 1.175, 14.269], [8.632, 7.193, 18.516], [3.822, 2.102, 19.411], [8.017, 6.59, 15.191], [9.932, 5.635, 15.024], [3.415, 8.311, 14.056], [10.431, 2.64, 18.409], [5.721, 3.719, 12.65], [5.743, 5.261, 14.839], [4.128, 7.87, 15.854], [1.064, 7.63, 17.997], [7.606, 8.281, 14.867], [5.807, 8.389, 14.739], [0.939, 0.103, 15.048], [5.934, 0.692, 14.736], [10.351, 2.441, 14.74]]}, "structure_after_r2SCAN": {"cell_angstrom": [10.5, 10.5, 29.0], "elements": "Si O O O O O O O O O Si O Si O O Si Si Si O O O O Si O O O O O Si O O Si O O O Si Si O O O O O O O O Si O Si O O Si Si Si O Si Si Si Si O O Si O O Si O O O Si O O Si O O O Hf Hf Hf O O Hf Hf O O O O Hf O O O Hf O O Hf O O O Hf O O Hf Hf Hf O Hf O O O O Hf O Hf O O O Hf Hf O O O O Hf O Hf O Hf O O O O Hf O O O O O O O Hf O O O O Hf Hf Dy Dy O Ti O O O O O O Ti O Dy O O Ti O Ti O O O Dy", "tags": "1011111110001011000010010010010011111100010010001011111110001100110001112112111111112222111212121212212112212222211121222121221212221121112112221111111111111111111111", "positions_angstrom": [[6.802, 4.199, 11.504], [1.604, 3.578, 8.551], [9.074, 1.595, 9.532], [0.924, 2.315, 10.751], [8.69, 4.433, 14.408], [7.934, 9.726, 9.761], [7.046, 0.241, 12.122], [5.87, 4.626, 10.161], [5.202, 10.169, 10.641], [5.848, 6.997, 8.914], [1.526, 3.075, 7.018], [8.261, 9.441, 5.287], [8.463, 0.388, 12.964], [1.726, 1.472, 6.953], [3.475, 1.165, 14.254], [0.579, 7.518, 11.537], [8.939, 3.014, 5.933], [4.393, 4.19, 6.96], [9.164, 0.213, 7.41], [5.529, 4.785, 5.902], [2.821, 9.544, 10.028], [5.599, 0.946, 6.116], [9.341, 0.075, 5.792], [1.045, 8.718, 12.499], [7.541, 5.536, 7.471], [2.897, 3.779, 6.354], [4.035, 1.782, 16.603], [0.413, 10.182, 5.53], [8.28, 0.438, 8.73], [9.522, 7.175, 11.915], [4.138, 5.215, 8.193], [7.196, 8.347, 5.919], [2.84, 3.998, 10.879], [6.954, 8.197, 11.491], [0.377, 10.433, 9.909], [10.236, 1.241, 10.582], [1.347, 9.29, 9.389], [3.84, 4.44, 17.532], [1.435, 9.415, 7.77], [3.192, 10.084, 5.882], [8.231, 4.339, 5.23], [9.721, 0.835, 12.059], [5.116, 2.912, 7.656], [6.744, 0.899, 8.445], [8.344, 6.778, 9.689], [7.1, 5.345, 5.912], [7.702, 2.66, 6.957], [7.386, 6.855, 8.415], [3.84, 6.37, 10.507], [7.171, 6.848, 5.231], [2.214, 2.859, 9.925], [4.947, 5.758, 9.489], [4.644, 2.078, 15.092], [7.885, 3.113, 11.376], [3.972, 0.071, 9.571], [8.045, 6.95, 11.279], [6.785, 9.693, 10.893], [1.708, 10.411, 6.514], [7.702, 8.119, 7.448], [9.097, 1.572, 5.141], [4.805, 4.682, 13.715], [3.623, 5.503, 12.97], [4.488, 10.1, 8.111], [6.295, 1.896, 7.254], [0.763, 7.901, 9.95], [3.96, 3.612, 14.669], [5.653, 8.899, 5.937], [4.717, 10.113, 6.502], [10.487, 3.394, 6.444], [3.322, 1.6, 9.695], [2.909, 5.504, 11.519], [7.333, 5.713, 11.97], [4.613, 6.393, 23.739], [3.444, 6.858, 19.38], [4.994, 8.054, 19.456], [6.052, 9.896, 22.212], [1.385, 9.019, 14.449], [3.526, 9.614, 19.473], [3.196, 6.665, 15.871], [7.451, 1.37, 16.022], [1.893, 8.272, 19.552], [6.191, 6.388, 20.054], [6.726, 4.533, 17.759], [5.536, 8.295, 17.544], [2.171, 6.395, 23.688], [0.801, 2.895, 22.207], [9.864, 9.894, 23.739], [4.937, 1.146, 21.921], [0.158, 7.603, 14.982], [2.453, 4.717, 16.096], [8.7, 10.579, 18.682], [10.186, 8.145, 21.924], [5.158, 2.989, 18.01], [4.938, 8.144, 21.926], [0.835, 4.89, 14.693], [10.187, 4.646, 21.923], [2.395, 0.999, 19.646], [2.171, 2.895, 23.68], [6.474, 1.338, 17.834], [8.717, 4.643, 23.316], [6.054, 2.894, 22.217], [7.464, 1.238, 19.656], [9.864, 6.394, 23.739], [10.248, 6.497, 18.221], [1.002, 9.995, 20.144], [4.937, 4.643, 21.925], [2.213, 1.142, 21.725], [1.166, 2.797, 20.006], [0.802, 6.395, 22.213], [2.171, 9.898, 23.686], [3.465, 4.642, 23.313], [7.422, 2.897, 23.695], [7.465, 4.64, 21.732], [2.833, 9.512, 16.193], [7.491, 4.702, 19.631], [7.273, 4.892, 15.781], [7.465, 1.15, 21.732], [7.743, 9.78, 16.208], [7.464, 8.144, 21.731], [4.612, 9.894, 23.736], [3.465, 1.143, 23.311], [9.038, 2.517, 16.448], [6.051, 6.393, 22.215], [1.236, 4.89, 17.724], [3.466, 8.143, 23.314], [7.422, 9.898, 23.686], [6.377, 9.709, 19.869], [2.215, 4.646, 21.726], [1.504, 1.056, 17.828], [8.716, 8.144, 23.315], [9.865, 2.893, 23.736], [10.186, 1.144, 21.921], [0.903, 6.472, 20.04], [9.355, 4.991, 19.194], [4.612, 2.892, 23.739], [8.638, 2.756, 19.556], [1.56, 2.79, 15.924], [7.529, 9.105, 18.15], [7.422, 6.396, 23.688], [6.138, 3.028, 15.794], [9.386, 5.51, 16.586], [2.214, 8.144, 21.73], [0.802, 9.895, 22.211], [8.718, 1.144, 23.315], [2.616, 4.711, 19.509], [4.717, 10.185, 13.283], [6.167, 3.028, 19.965], [2.189, 1.014, 16.152], [1.445, 6.15, 11.719], [8.599, 9.387, 13.576], [8.455, 1.42, 14.181], [8.552, 7.538, 18.379], [3.718, 2.489, 19.316], [7.92, 6.874, 15.134], [9.86, 5.939, 14.895], [3.339, 8.642, 13.965], [10.326, 3.047, 18.276], [5.651, 3.828, 12.657], [5.707, 5.536, 14.729], [4.053, 8.212, 15.757], [0.971, 8.012, 17.87], [7.516, 8.562, 14.813], [5.725, 8.699, 14.629], [0.857, 0.408, 14.932], [5.843, 0.969, 14.678], [10.24, 2.768, 14.615]]}, "notes_on_the_results": {"known_limit": "Where our DFT code holds a lanthanide's 4f shell in the core, it uses pslibrary's PAW files with an added f projector. That projector was set by agreement with VASP, so a repeat in VASP isn't wholly independent. "}, "run_times": ["melt and quench of 2 cells with the learned potential PET-MAD, 64 runs (166 atoms): 2,446 to 5,198 s each on 4 vCPUs (AMD EPYC, Intel Xeon).", "r²SCAN relaxation in our DFT code, 127 runs (166 atoms): 114 to 1,018 s each on 16 vCPUs (AMD EPYC, Intel Xeon).", "HSE06 single point in our DFT code, 4 runs (166 atoms): 541 to 1,932 s each on 16 vCPUs (AMD EPYC, Intel Xeon)."]}